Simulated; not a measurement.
{"formula": "Rb3ErY2Se6", "space_group": "C2/m", "property": "effective masses", "method": {"name": "r²SCAN+rVV10 without spin–orbit coupling or phonons, as the bare bands' conductivity masses, averaged over each edge's carriers at 300 K", "program": "Our DFT code and BoltzTraP2 26.3.1", "known_error": "We have no test with 4f electrons in the core, and in our tests against HSE06 with spin–orbit coupling, r²SCAN's mean masses were 8% off for the electrons of 12 semiconductors and 13% off for the holes of nine, which were mostly too light."}, "notes": ["A carrier's mass is the harmonic mean over directions.", "The distance to the next band is the least at one k-point, among the states within 0.1 eV of the edge.", "Real 4f levels, which are left out, can lie within the gap, and then take the place of a band edge.", "Coordinates of k are in the reciprocal axes of the conventional cell.", "The remaining notes are on the crystal's structure and ground state.", "Er is calculated as trivalent, with its 4f electrons held in the core, so their moment and levels are left out. Its PAW file is pslibrary's, regenerated with an added f projector that was set by agreement with VASP.", "The gap in r²SCAN+rVV10 is usually too narrow, but the 4f levels that are left out, above all Pr's and Tb's, can really lie inside a wide gap, and make the real one narrower still."], "structure": {"cell": {"a": 7.246, "b": 12.554, "c": 8.254, "beta": 107.02}, "sites": [["Rb", "2a", 0, 0, 0], ["Rb", "4g", 0, 0.3327, 0], ["Er", "2d", 0, 0.5, 0.5], ["Y", "4h", 0, 0.1666, 0.5], ["Se", "4i", 0.2352, 0, 0.6972], ["Se", "8j", 0.2309, 0.3347, 0.6969]], "relaxed_in": "r²SCAN+rVV10", "starting_structure": "a calculated one from the Alexandria database"}, "values": {"electron_mass_mₑ": 0.53, "electron_masses_by_direction_mₑ": {"along a": 0.47, "along b": 0.47, "normal to the ab plane": 0.69}, "electron_density_of_states_mass_mₑ": 1.3, "effective_density_of_conduction_states_at_300_K_per_cm3": 3.9e+19, "conduction_bottom_at": "zone-boundary point k = (0, 1, 0)", "distance_to_the_next_conduction_band_eV": 0.32, "hole_mass_mₑ": 0.74, "hole_masses_by_direction_mₑ": {"along a": 0.53, "along b": 0.53, "normal to the ab plane": 3.5}, "hole_density_of_states_mass_mₑ": 1.4, "effective_density_of_valence_states_at_300_K_per_cm3": 4.3e+19, "valence_top_at": "Γ", "distance_to_the_next_valence_band_eV": 0.0}, "ground_state": {"method": "r²SCAN+rVV10", "program": "our DFT code", "energy_above_hull_meV_per_atom": 0, "magnetic_order_without_4f_moments": "none"}, "notes_on_the_results": {"notes": ["Two bands meet at the valence top, to within 5 meV."]}, "run_times": {"this_property": ["Our DFT code, r²SCAN+rVV10 single point with band energies, 6 runs (12 atoms, 30 k-points): from 17 s (bands at 55 k-points) to 34 s (bands at 320 k-points) on 16 vCPUs (Intel Xeon), summing to 2.5 min.", "BoltzTraP2, band interpolation and Boltzmann transport (12 atoms, 6 bands, 671 irreducible k-points): 38 s on 4 vCPUs (AMD EPYC).", "Together these used 42 vCPU-minutes."]}}